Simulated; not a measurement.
{"formula": "CoP3", "space_group": "Im-3", "property": "the elastic constants, and the bulk, shear and Young's moduli", "method": {"name": "small strains, starting from the crystal as relaxed in optB86b-vdW", "program": "VASP 6.6.1", "run_in": "optB86b-vdW", "as_run": ["VASP strained the relaxed crystal, in optB86b-vdW."], "in_general": "The cell is strained slightly along each independent direction, its atoms are relaxed, and the elastic constants are read from the stresses, in the ground state's own method and magnetic order. The moduli are Hill's means for a dense polycrystal at 0 K. They say how a perfect crystal gives at first, and nothing of when it yields or breaks. Our DFT code, VASP or ABINIT gives the forces and stresses, and our own scripts fit the constants to them. Outside our DFT code they also relax the atoms, and they correct VASP's stress for its cutoff."}, "notes": ["VASP strained the relaxed crystal, in optB86b-vdW."], "values": {"bulk_modulus_in_GPa": 153, "shear_modulus_in_GPa": 120, "Young's_modulus_in_GPa": 285}, "structure": {"cell": {"a": 7.705}, "sites": [["Co", "8c", 0.25, 0.25, 0.25], ["P", "24g", 0, 0.1463, 0.3473]], "relaxed_in": "optB86b-vdW", "starting_structure": "a measured one from the Crystallography Open Database"}, "notes_on_the_results": {"notes": ["Elastic constants in GPa (atoms relaxed under strains of about 2%): C₁₁ = 326, C₁₂ = 67.2, C₄₄ = 114.", "A polycrystal, by Hill's mean: bulk modulus 153 GPa, shear modulus 120 GPa, Young's modulus 285 GPa, Poisson's ratio 0.19."]}, "run_times": {"this_calculation": ["The learned potential PET-OMat, finite-difference Hessian to precondition DFT's relaxation, 2 runs (16 atoms): 12 to 13 s each on 4 vCPUs (Intel Xeon).", "VASP, optB86b-vdW relaxation in a fixed cell for the elastic constants, 2 runs (16 atoms, 9×9×9 k-mesh, 3 steps): 13 to 16 min each on 32 vCPUs (AMD EPYC).", "Together these used 15 vCPU-hours."]}}